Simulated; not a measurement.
{"formula": "CdGeP2", "space_group": "I-42d", "property": "an insulator's optical gap, which is its quasiparticle gap less the exciton's binding", "method": {"name": "G₀W₀ with the Wannier–Mott model, starting from the crystal as relaxed in r²SCAN", "program": "dft", "as_run": ["Optical gap by G₀W₀, with the Wannier–Mott model in place of the Bethe–Salpeter equation, in the DFT code, from r²SCAN's states on its structure from r²SCAN. Spin–orbit coupling, phonons and the ions' screening are left out."], "by_quantity": ["optical gap: G₀W₀ and the Wannier–Mott model, for the lowest exciton, which may be dark or indirect; with the binding by the Wannier–Mott model"], "in_general": "The lowest singlet exciton's binding energy is taken off G₀W₀'s gap from r²SCAN, which copper can make 1 eV too low. Spin–orbit coupling, phonons and the ions' screening are left out. The result missed 45 measured optical gaps above 3 eV by 0.4 eV on average, against HSE06's 0.8. It was 0.3 eV too high in d⁰ and f⁰ oxides under 5 eV, probably partly because our basis is incomplete, and averaged 0.3 too low above 5 eV. The DFT code calculates the quasiparticle levels and solves the equation. Our own scripts extrapolate both in k-points and basis, subtract the binding from the gap, and use the Wannier–Mott formula for an exciton that is too wide.", "caveats": ["No parameter was fitted to measurement, but r²SCAN is G₀W₀'s usual start here because it came nearest to measured gaps in tests, which may have included this crystal."]}, "notes": ["Optical gap by G₀W₀, with the Wannier–Mott model in place of the Bethe–Salpeter equation, in the DFT code, from r²SCAN's states on its structure from r²SCAN. Spin–orbit coupling, phonons and the ions' screening are left out."], "values": {"optical_gap_by_G₀W₀_and_the_Wannier–Mott_model_in_eV": "1.64 (with the binding by the Wannier–Mott model)", "energy_of_the_lowest_direct_exciton_by_G₀W₀_and_the_Wannier–Mott_model_in_eV": 1.64, "excess_of_the_least_direct_gap_over_the_band_gap_by_G₀W₀_before_the_exciton_in_eV": 0, "binding_energy_of_the_exciton_that_the_optical_gap_counts_in_eV": "0.01 (by the Wannier–Mott model)", "band_gap_by_G₀W₀_before_the_exciton_in_eV": 1.65, "is_found_to_have_a_dark_or_weak_lowest_exciton_with_no_bright_line_within_0.4_eV_(counted_as_no_if_its_brightness_isn't_calculated)": false}, "structure": {"cell": {"a": 5.76, "c": 10.828}, "sites": [["Cd", "4a", 0, 0, 0], ["Ge", "4b", 0, 0, 0.5], ["P", "8d", 0.2834, 0.25, 0.125]], "relaxed_in": "r²SCAN", "starting_structure": "a measured one from the Crystallography Open Database"}, "notes_on_the_results": {"notes": ["Band gap by G₀W₀: 1.65 eV, direct, at Γ.", "The bands' curvature at r²SCAN's least direct gap suggests an exciton with a radius of 86 Å, too wide for the equation's k-meshes, so the equation wasn't tried. The Wannier–Mott model stands in, with r²SCAN's masses and an electronic permittivity of 10.85 by perturbation theory. It gives a binding energy of 0.01 eV. The exciton's brightness isn't calculated.", "Optical gap: 1.64 eV, with a numerical error of about 0.06 eV."], "on_the_method": {"caveats": ["The bands' curvature at r²SCAN's least direct gap suggests an exciton with a radius of 86 Å, too wide for the equation's k-meshes, so the equation wasn't tried. The Wannier–Mott model stands in, with r²SCAN's masses and an electronic permittivity of 10.85 by perturbation theory. It gives a binding energy of 0.01 eV."], "uncertainty_of_the_calculation": {"optical gap": "0.06 eV"}}}, "run_times": {"this_calculation": ["G₀W₀@r²SCAN quasiparticle energies with their ground state, 5 runs (8 atoms): from 14 s (4 k-points, 452 bands, 100 eV screening cutoff) to 12 min (4 k-points, 1,754 bands, 260 eV screening cutoff) on 4 vCPUs (AMD EPYC), summing to 16 min.", "G₀W₀@r²SCAN quasiparticle energies with their ground state (8 atoms, 4×4×4 k-mesh, 452 bands, 100 eV screening cutoff): 3.9 min on 16 vCPUs (Intel Xeon).", "r²SCAN single point with band energies, 2 runs (8 atoms): 7 s (75 k-points, bands at 8 k-points) and 15 s (200 k-points, bands at 53 k-points) on 4 vCPUs.", "r²SCAN DFPT permittivity and Born charges with their ground state (8 atoms, 245 k-points, 1,344-point k-mesh for the field's response in a reduced basis, 2,688-point k-mesh for the sum of the electric susceptibility): 6.8 min on 16 vCPUs (AMD EPYC).", "Together these used 3.9 vCPU-hours."]}}